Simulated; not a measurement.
{"formula": "BaAg2SnSe2S2", "space_group": "C2", "property": "spin–orbit splittings at the band edges", "method": {"name": "r²SCAN with spin–orbit coupling", "program": "dft", "known_error": "In our tests on 11 semiconductors with no atom heavier than tellurium, r²SCAN's split-off energies were typically 5% under the measured ones (in Carrier and Wei, arXiv:cond-mat/0403409), while its gaps are usually too narrow, and its spin splittings have had only one test against measurement (Sakano et al., arXiv:1205.3005)."}, "notes": ["The bands, and so the gap, were made self-consistent with spin–orbit coupling, with no atom moved.", "Coordinates of k are in the reciprocal axes of the conventional cell.", "The remaining notes are on the crystal's structure and ground state.", "r²SCAN+rVV10 puts Cu's and Ag's filled d levels too high, so such a compound's gap is typically 0.6 to 1.1 eV too narrow, and can close."], "caution": "Some of these results are doubtful; see the notes after them.", "values": {"r²SCAN_gap_without_the_coupling_eV": 0.58, "r²SCAN_gap_with_the_coupling_eV": 0.58, "valence_top_at": "zone-boundary point k = (1, 0, 0)", "conduction_bottom_at": "Γ", "valence_spin_splitting_meV": 0, "valence_spin_splitting_coefficient_α_eV_Å": "under 0.05", "conduction_spin_splitting_meV": 0, "conduction_spin_splitting_coefficient_α_eV_Å": 0.17}, "structure": {"cell": {"a": 10.749, "b": 7.295, "c": 7, "beta": 130.13}, "sites": [["Ag", "4c", 0.183, 0, 0.1677], ["Ba", "2a", 0, 0.4966, 0], ["Sn", "2b", 0, 0.0166, 0.5], ["Se", "4c", 0.1719, 0.8072, 0.465], ["S", "4c", 0.1713, 0.2009, 0.8723]], "relaxed_in": "r²SCAN+rVV10", "starting_structure": "a calculated one from the Open Quantum Materials Database"}, "ground_state": {"method": "r²SCAN+rVV10", "program": "dft", "energy_above_hull_meV_per_atom": 4, "magnetic_order": "none"}, "notes_on_the_results": {"notes": ["r²SCAN's gap with the coupling, 0.58 eV, is well under HSE06's with spin–orbit coupling, 1.07, which can make the spin splittings many times too large.", "Without the coupling, neither edge is a threefold level that lies clear of the other bands, so no split-off energy is given.", "Spins at the valence edge: the band's two branches lie within 1 meV of each other. Near the zone-boundary point k = (1, 0, 0) they have no splitting that is linear in k, or one with a coefficient under 0.05 eV Å. The fit gives about 0.022, which is too small to be resolved here.", "Spins at the conduction edge: the band's two branches lie within 1 meV of each other. Near Γ they part by 2αk, with a linear coefficient α of 0.17 eV Å along [1 0 −3], 0.11 roughly along [2 0 3], and next to nothing at right angles to both. The spins circle round the point at right angles to k, in Rashba's pattern. Their component along any one axis makes up at most 71% of their squared length, with each direction of k weighted by its splitting squared. Rashba's pattern makes up 94% of the spins' squared length, with the same weights."]}, "run_times": {"this_property": ["r²SCAN single point, 2 runs (8 atoms): 10 s (60 k-points) and 29 s (192 k-points) on 4 vCPUs (AMD EPYC).", "r²SCAN single point with band energies (8 atoms, 108 k-points, bands at 185 k-points): 18 s on 16 vCPUs (AMD EPYC).", "r²SCAN single point with band energies (8 atoms, 108 k-points, bands at 10 k-points): 21 s on 4 vCPUs (AMD EPYC).", "r²SCAN+SOC single point with band energies (8 atoms, 72 k-points, with a search for the band edges over many further k-points): 53 s on 16 vCPUs (AMD EPYC).", "Together these used 23 vCPU-minutes."]}}